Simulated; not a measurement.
{"formula": "PbUO4", "space_group": "Pbcm", "property": "point defect", "of": {"defect": "Pb vacancy"}, "method": {"name": "HSE06 supercell at one k-point, with the atoms held where r²SCAN left them after a search in PBEsol, and corrected for its size", "program": "VASP 6.6.1, with our DFT code for the band gap and the permittivities, and pydefect 0.10.1 for the correction"}, "notes": ["Charges from +4 to −2 were calculated, in a supercell of 48 atoms whose images lie 9.7 Å apart. There, at one mean-value k-point, away from Γ, VASP relaxed 30 defect structures with PBEsol, and then, with r²SCAN, the best at each charge that the defect held. A relaxation stops, often at its first step in the second functional, once it is predicted to gain under 4 meV more in the first or 8 meV in the second, and that gain is counted. One that runs out of steps may have up to 50 meV left. The size correction (after Kumagai and Oba) uses a static permittivity of 24 to 52 by axis.", "Only the nearest neighbours are listed, so longer bonds may be left out.", "In such a compound of Pb, HSE06's gap may be too wide as well as too narrow, and the levels' depths err with it.", "The remaining notes are on the crystal's structure and ground state.", "Where empty 5f levels set the gap, that in r²SCAN can be far narrower than a hybrid functional's, and we haven't tested it against measurement.", "With spin–orbit coupling a gap in r²SCAN is usually too narrow, so it needn't be nearer the real one than the gap without."], "caution": "Some of these results are doubtful; see the notes after them.", "values": {"host_band_gap_eV": 3.14, "stable_charges": [2, 0, -2], "further_charges_may_be_stable": true, "transition_levels": [{"charges": "+2/0", "above_valence_band_eV": 0.14, "below_conduction_band_eV": 3.0}, {"charges": "0/-2", "above_valence_band_eV": 0.49, "below_conduction_band_eV": 2.65}]}, "structure": {"cell": {"a": 5.586, "b": 7.98, "c": 8.248}, "sites": [["Pb", "4d", 0.4947, 0.2049, 0.25], ["U", "4a", 0, 0, 0], ["O", "4c", 0.8425, 0.25, 0], ["O", "4d", 0.1357, 0.0395, 0.25], ["O", "8e", 0.2963, 0.0863, 0.5782]], "relaxed_in": "r²SCAN", "starting_structure": "a calculated one from the Materials Project"}, "ground_state": {"method": "r²SCAN", "program": "our DFT code", "energy_above_hull_meV_per_atom": 0, "magnetic_order": "none"}, "notes_on_the_results": {"notes": ["VASP then ran HSE06 on six of the defect's structures and on the perfect cell, with the atoms held. Those are the states that were stable in r²SCAN or might become so, and the hybrid hasn't tested any other charge. The valence-band top is the perfect cell's highest level, moved by r²SCAN's step from its k-point to the true top, and the gap of 3.1 eV is HSE06's by our DFT code. These values leave out spin–orbit coupling, which narrows the ground state's gap by 0.31 eV.", "A hybrid can put a charge's structures and spins in another order than r²SCAN does, and tends to favour bonds between anions. So any other one that r²SCAN had relaxed was to be repeated too, if by r²SCAN's differences of energy it would come within 0.2 eV of being stable in HSE06, within 0.5 eV at a charge that HSE06 hadn't yet run, or within 0.8 eV where it has more such bonds than r²SCAN's choice. That added two runs, at a charge of +2 and 0. For the charge of +2, a state with one more such bond and no unpaired electron lies 0.04 eV below the first one that HSE06 ran, and takes its place. r²SCAN had put it 0.15 eV above its own choice.", "As the Fermi level rises through the gap, the defect's charge goes from +2 to 0, then −2. (+2/0) lies 0.14 eV above the valence-band top and 3.00 eV below the conduction-band bottom. It takes more than one electron at once (negative U), and there the charge +1 lies 0.21 eV higher. (0/−2) lies 0.49 eV above the valence-band top and 2.65 eV below the conduction-band bottom. It takes more than one electron at once (negative U), and there the charge −1 lies 0.44 eV higher by a hydrogen-like estimate.", "At a charge of −2, its 5 nearest O (at first 2.40 to 2.86 Å away) move about 0.15 Å outwards. At a charge of 0, its 5 nearest O (at first 2.40 to 2.86 Å away) move by up to 0.3 Å outwards. At a charge of +2, one O atom nearby moves 1.6 Å towards the site, and then has 2 O at 1.44 to 1.48 Å.", "At a charge of +3, HSE06 leaves a force of 2.3 eV/Å, net of any in the perfect cell, on an atom of a localised state that misses being stable by 0.02 eV, so that state might gain up to some tenths of an eV by relaxing.", "Where this defect's charge is +3, +2 or +1, an atom has left its site, or a carrier lies some way off, so the defect has no clear centre. The size correction's point charge is then put at whichever of several places, among the defect's parts, makes the correction largest. One point charge describes so extended a defect only roughly, so those energies and their levels are less sure.", "At a charge of +2 and 0 at least one starting structure didn't settle, or rearranged the whole cell, and is left out. At a charge of 0 or above, the vacancy's holes can bond the anions around it in many ways. So further starting structures brought those anions together, or moved one towards the empty site. The most promising new structures, if any, were also relaxed in r²SCAN, and count where it finds them clearly lower. A still lower one isn't ruled out. Much of the conduction-band bottom lies on U, whose 5f levels r²SCAN misplaces, so the defect's levels are less sure than usual. That near the valence-band top, and at so high a charge, (+2/0) may not lie in the gap at all, given the error of the correction for the cell's size.", "The study in r²SCAN has these doubts, which the hybrid hasn't tested. With the Fermi level at the conduction-band bottom, U on Pb's site and a distant vacancy of U together may cost less, so there this vacancy may turn into such a pair."], "on_the_method": {"known_error": "This sort of defect wasn't checked systematically, but donors' levels deeper than 0.1 eV were 0.3 eV from measured ones on average, and anion vacancies' 0.5 eV."}}, "run_times": {"this_property": ["Our DFT code, r²SCAN single point (24 atoms, 24 k-points): 27 s on 4 vCPUs (AMD EPYC).", "Our DFT code, HSE06 single point (24 atoms, 36 k-points): 97 s on 16 vCPUs (AMD EPYC).", "Our DFT code, r²SCAN single point with band energies (24 atoms, 54 k-points, bands at 4 k-points): 12 s on 4 vCPUs (AMD EPYC).", "Our DFT code, r²SCAN DFPT Γ-point phonons, permittivity and Born charges with their ground state (24 atoms, 48 k-points, 192-point k-mesh for the field's response in a reduced basis): 17 min on 16 vCPUs (AMD EPYC).", "pydefect, finite-size charge corrections, 39 runs: 2 to 3 s each on 4 vCPUs, summing to 1.7 min.", "Its runs, timed or not, include those on the perfect crystal, and the semilocal search for the defect's structures."]}}